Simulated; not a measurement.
{"formula": "MoSBr", "space_group": "F-43m", "property": "electric field gradients and quadrupole couplings", "method": {"name": "r²SCAN", "program": "dft", "known_error": "In our tests on 74 crystals, 83 quadrupole couplings of various elements lay typically 10% from the measured ones, and within 25% four times in five, though small ones can be far off."}, "notes": ["The gradients are for atoms at rest. Vzz is the tensor's principal value of largest size. A coupling is the size of eQVzz/h, for the isotope's tabulated quadrupole moment Q (Stone, IAEA, INDC(NDS)-0833, 2021)."], "values": {"sites": {"Mo": {"Vzz_1e21_V_per_m2": 1.76, "asymmetry": 0.0, "isotope": "95Mo", "quadrupole_coupling_size_MHz": 0.934, "highest_NQR_line_MHz": 0.28}, "S": {"Vzz_1e21_V_per_m2": -4.13, "asymmetry": 0.0, "isotope": "33S", "quadrupole_coupling_size_MHz": 6.93, "highest_NQR_line_MHz": 3.47}, "Br": {"Vzz_1e21_V_per_m2": -17.1, "asymmetry": 0.0, "Vzz_axis": "along ⟨111⟩", "isotope": "79Br", "quadrupole_coupling_size_MHz": 128, "highest_NQR_line_MHz": 64.0}}}, "structure": {"cell": {"a": 10.027}, "sites": [["Mo", "16e", 0.0976, 0.0976, 0.0976], ["S", "16e", 0.8689, 0.8689, 0.8689], ["Br", "16e", 0.3718, 0.3718, 0.3718]], "relaxed_in": "r²SCAN", "starting_structure": "a calculated one from the Materials Project"}, "ground_state": {"method": "r²SCAN", "program": "dft", "energy_above_hull_meV_per_atom": 0, "magnetic_order": "none"}, "notes_on_the_results": {"notes": ["Among the atoms of Br, Vzz lies along 4 different directions.", "By Löwdin's projections, Br's p orbital along the axis of Vzz holds 1.86 electrons, and the two across it 1.72 each on average. These counts move charge from anions to cations, so they compare only between sites with like neighbours, and to about 0.03 electron. In our tests an imbalance of under 0.2 electron followed the gradient poorly.", "The remaining notes are on the crystal's structure and ground state.", "At its size, the gap in r²SCAN is typically 20 to 40% too narrow, by our tests, and can be under half the real one."]}, "run_times": {"this_property": ["r²SCAN single point with electric field gradients (12 atoms, 6×6×6 k-mesh): 9 s on 4 vCPUs (AMD EPYC).", "r²SCAN single point (12 atoms, 6×6×6 k-mesh): 10 s on 4 vCPUs (AMD EPYC).", "Together these used 76 vCPU-seconds."]}}